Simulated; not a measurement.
{"material": "amorphous Nb₃₄Te₆₆ oxide", "family": "optical oxide films and glasses", "design": {"base": "Te", "second": "Nb", "second_percent": 34, "third": null, "third_percent": 0, "fourth": null, "fourth_percent": 0}, "nominal_atomic_percent": {"Nb": 10.73, "O": 68.45, "Te": 20.82}, "method": "One cell of this glass, which learned potentials quenched from the melt and DFT then relaxed. One cell's values scatter about the glass's. Springs kept the hot anions from pairing. So fast a quench leaves more disorder than a real glass has, and the composition may really crystallise or unmix. VASP then calculated the cells in r²SCAN+rVV10 at one k-point, without spin. A cell counts as relaxed if no force is over 0.15 eV/Å. A learned potential proposes how the ions follow a strain or a field, and directions in which it slides are pinned. That can leave one cell's modulus a fifth too high. The moduli are Voigt's averages, an upper bound. Neighbours are counted within 1.32 times the cation's usual distance to its three nearest anions, and their means are over the cations. The mean bond length averages each kind of bond's median. The formation energy is from the elements' crystals and molecules, whose runs had their own cutoff and k-meshes, with no correction. The electrons' responses are plain r²SCAN's. The spectrum is of independent electrons on a finer mesh, with the empty bands raised by HSE06's shift. Tauc's line is fitted where α is 30,000 to 200,000 per cm, and no gap is given where it ends well below the cells' lowest transitions. The index is at 633 nm, from ε∞ in a finite field, with that spectrum's dispersion.", "check_against_measurements": {"summary": "Against measurements on dense films and bulk glasses of oxides and oxynitrides, this method's mean error, and its root-mean-square error in a change, were: density 1% low and 5% (45 cases); Young's modulus 18% low and 21% (29 cases); index 1% high and 3% (34 cases); dielectric constant κ 3% low and 37% (76 cases); Tauc gap 13% low and 23% (31 cases, and 1 with no value). Over amorphous materials of all sorts, they were 1% high and 2% for 50 bond lengths, and 1% high and 13% for 53 coordination numbers. No formation energy or thermal conductivity was compared.", "properties": {"density": {"bar": "met", "least_change_taken_as_resolved": "12%"}, "Young's modulus": {"bar": "missed, with an error in a change of 21% (23% among films), against a bar of 11% and 64% for predicting no change", "least_change_taken_as_resolved": "26%"}, "refractive index": {"bar": "missed, with an error in a change of 4.1% among films, against a bar of 3.5% and 19% for predicting no change", "least_change_taken_as_resolved": "7%"}, "dielectric constant κ": {"bar": "missed, with an error in a change of 37% (45% among films), against a bar of 15% and 90% for predicting no change", "least_change_taken_as_resolved": "57%"}, "Tauc gap": {"bar": "missed, with an error in a change of 23%, against a bar of 9% and 39% for predicting no change", "least_change_taken_as_resolved": "26%"}, "mean bond length": {"bar": "missed, with an error in a change of 2.7% among films, against a bar of 2% and 22% for predicting no change", "least_change_taken_as_resolved": "4%"}, "mean coordination number": {"bar": "missed, with an error in a change of 13% (15% among films), against a bar of 10% and 69% for predicting no change", "least_change_taken_as_resolved": "17%"}}}, "atoms_in_the_cell": {"Nb": 12, "O": 70, "Te": 20}, "density_g_per_cm3": 5.111, "youngs_modulus_gpa": 58.929, "mean_coordination": 4.594, "mean_bond_length_angstrom": 1.962, "formation_energy_ev_per_atom": -1.818, "bulk_modulus_gpa": 37.906, "shear_modulus_gpa": 23.745, "failures": [], "structure_from_the_learned_potential": {"cubic_cell_side_angstrom": 11.477, "positions_angstrom": {"Nb": [[3.173, 0.005, 9.384], [10.205, 9.272, 3.826], [7.343, 10.149, 3.149], [4.004, 2.691, 5.744], [5.647, 5.239, 1.852], [9.696, 3.997, 4.829], [6.815, 8.008, 11.173], [10.03, 2.386, 8.207], [3.579, 2.92, 0.199], [1.83, 8.918, 5.58], [0.387, 1.506, 10.677], [2.387, 4.535, 8.393]], "O": [[10.924, 7.128, 10.413], [8.675, 2.416, 5.076], [7.521, 0.415, 4.058], [6.296, 8.964, 3.988], [4.368, 10.586, 8.139], [4.758, 1.786, 1.273], [2.654, 3.589, 1.8], [9.742, 1.037, 9.891], [10.307, 0.276, 4.305], [2.347, 2.483, 4.359], [6.28, 6.443, 3.333], [2.84, 3.813, 10.11], [8.551, 7.602, 0.428], [1.198, 9.059, 0.097], [3.276, 10.354, 10.762], [3.135, 8.629, 1.897], [11.112, 6.438, 1.495], [4.054, 1.452, 10.142], [7.744, 2.743, 11.151], [3.701, 4.427, 4.881], [1.124, 4.736, 6.866], [10.68, 5.657, 5.323], [7.337, 4.744, 1.465], [9.011, 9.85, 2.286], [8.638, 9.811, 4.82], [5.266, 3.804, 2.955], [2.061, 7.396, 4.318], [0.234, 2.693, 9.168], [4.815, 4.317, 0.331], [5.685, 2.991, 6.611], [7.251, 0.214, 10.95], [5.656, 6.834, 0.433], [9.798, 7.56, 3.676], [3.634, 5.937, 2.608], [8.133, 1.988, 7.877], [11.292, 2.856, 4.534], [0.843, 0.89, 2.735], [3.664, 5.717, 7.896], [1.99, 6.395, 0.192], [9.467, 9.374, 10.027], [5.747, 6.275, 6.089], [1.748, 9.874, 7.366], [6.406, 8.736, 7.019], [6.082, 11.435, 2.247], [0.926, 5.51, 9.243], [8.017, 5.06, 4.9], [10.604, 2.441, 0.322], [3.723, 8.196, 6.357], [6.542, 3.914, 9.029], [0.222, 9.632, 2.566], [10.573, 1.173, 6.988], [6.676, 9.422, 1.161], [1.335, 0.28, 9.338], [2.684, 10.109, 4.601], [10.093, 3.812, 6.877], [2.998, 3.042, 7.307], [11.409, 11.311, 0.304], [0.784, 7.454, 7.101], [0.038, 9.349, 5.26], [7.362, 7.514, 9.363], [5.87, 9.419, 10.326], [9.367, 4.09, 9.299], [6.43, 0.348, 6.835], [2.317, 8.072, 9.3], [1.898, 1.744, 0.181], [4.964, 1.562, 4.262], [3.668, 0.845, 6.358], [9.907, 4.27, 2.929], [9.532, 4.982, 0.215], [9.19, 7.894, 7.246]], "Te": [[6.031, 1.967, 2.78], [8.042, 8.953, 8.182], [2.315, 4.328, 3.533], [10.229, 8.614, 0.059], [4.925, 7.358, 7.503], [9.302, 5.807, 1.958], [0.666, 1.179, 4.602], [6.301, 2.164, 8.243], [7.245, 6.823, 4.926], [3.729, 7.684, 3.411], [4.924, 10.856, 6.311], [7.931, 4.532, 10.376], [8.802, 0.516, 5.519], [2.807, 8.102, 11.286], [8.953, 1.326, 0.141], [11.008, 5.699, 7.208], [1.294, 10.782, 1.559], [5.728, 10.909, 0.249], [0.737, 8.752, 8.512], [0.295, 5.538, 11.223]]}}, "structure_relaxed_by_dft": {"cubic_cell_side_angstrom": 11.586, "positions_angstrom": {"Nb": [[3.207, 11.585, 9.59], [10.287, 9.338, 3.923], [7.458, 10.374, 3.059], [4.111, 2.69, 5.786], [5.661, 5.521, 1.793], [9.812, 3.987, 4.834], [7.084, 8.254, 11.129], [10.123, 2.35, 8.29], [3.65, 3.01, 0.224], [1.815, 8.929, 5.704], [0.372, 1.564, 10.851], [2.41, 4.532, 8.484]], "O": [[10.951, 7.222, 10.519], [8.78, 2.435, 5.134], [7.621, 0.494, 4.068], [6.232, 9.35, 3.804], [4.371, 10.891, 8.215], [4.926, 1.978, 1.256], [2.776, 3.621, 1.938], [9.843, 1.002, 9.95], [10.364, 0.264, 4.385], [2.346, 2.399, 4.459], [6.414, 6.573, 3.319], [2.975, 3.828, 10.139], [8.635, 7.494, 0.673], [1.241, 9.176, 0.201], [3.376, 10.361, 10.898], [3.159, 8.893, 1.99], [11.044, 6.608, 1.443], [4.066, 1.458, 10.38], [7.873, 2.775, 11.372], [3.725, 4.386, 4.813], [1.101, 4.701, 6.99], [10.835, 5.61, 5.39], [7.388, 4.941, 1.377], [9.155, 9.819, 2.303], [8.676, 9.94, 4.831], [5.401, 4.032, 2.882], [2.147, 7.504, 4.349], [0.227, 2.657, 9.265], [4.743, 4.517, 0.34], [5.776, 2.954, 6.697], [7.288, 0.35, 10.807], [5.95, 7.045, 0.327], [9.903, 7.629, 3.838], [3.855, 6.308, 2.457], [8.216, 1.939, 7.927], [11.424, 2.834, 4.586], [0.826, 0.842, 2.848], [3.672, 5.742, 7.91], [1.925, 6.541, 0.255], [8.994, 9.28, 10.589], [5.817, 6.325, 6.09], [1.775, 9.877, 7.536], [6.404, 8.862, 7.108], [6.51, 0.236, 2.011], [0.975, 5.519, 9.394], [8.13, 5.119, 4.937], [10.609, 2.405, 0.308], [3.723, 8.183, 6.489], [6.652, 3.818, 9.153], [0.21, 9.725, 2.645], [10.691, 1.189, 7.041], [6.887, 9.673, 1.066], [1.385, 0.276, 9.571], [2.682, 10.18, 4.82], [10.171, 3.81, 6.959], [3.083, 3.084, 7.337], [11.554, 11.463, 0.364], [0.75, 7.501, 7.271], [0.025, 9.401, 5.369], [7.411, 7.518, 9.332], [6.019, 9.606, 10.361], [9.476, 4.036, 9.422], [6.476, 0.295, 6.807], [2.334, 8.111, 9.523], [1.85, 2.03, 0.201], [5.09, 1.774, 4.166], [3.773, 0.851, 6.204], [9.961, 4.232, 2.959], [9.609, 4.959, 0.252], [8.769, 7.306, 6.966]], "Te": [[6.184, 2.244, 2.742], [8.098, 8.7, 7.962], [2.224, 4.144, 3.652], [10.203, 8.569, 0.278], [4.923, 7.263, 7.541], [9.257, 5.786, 1.958], [0.596, 1.105, 4.697], [6.397, 2.121, 8.33], [7.376, 6.847, 4.949], [3.806, 7.905, 3.454], [4.948, 10.921, 6.392], [8.06, 4.509, 10.51], [8.818, 0.517, 5.55], [2.845, 8.232, 11.514], [8.997, 1.249, 0.06], [11.076, 5.628, 7.276], [1.276, 10.845, 1.614], [5.892, 11.106, 0.175], [0.787, 8.771, 8.691], [0.285, 5.678, 11.33]]}}, "run_times": ["melt and quench on the learned potential PET-MAD-S 1.6 (with VASP's single points, to correct its pressure), 6 runs (98 to 102 atoms): 7,329 to 10,074 s each on 4 vCPUs (AMD EPYC).", "r²SCAN+rVV10 relaxation in VASP, 6 runs (98 to 102 atoms): 715 to 2,397 s each on 16 vCPUs (AMD EPYC, Intel Xeon).", "r²SCAN response to a field in VASP, 4 runs (98 to 102 atoms): 2,043 to 2,975 s each on 16 vCPUs (AMD EPYC, Intel Xeon).", "r²SCAN+rVV10 force constants in VASP, 4 runs (98 to 102 atoms): 529 to 954 s each on 16 vCPUs (AMD EPYC, Intel Xeon).", "r²SCAN+rVV10 elastic constants in VASP, 6 runs (98 to 102 atoms): 858 to 1,390 s each on 16 vCPUs (AMD EPYC, Intel Xeon).", "HSE06 levels in VASP, 4 runs (98 to 102 atoms): 214 to 355 s each on 16 vCPUs (AMD EPYC, Intel Xeon).", "r²SCAN optical spectrum in VASP, 4 runs (98 to 102 atoms): 550 to 1,956 s each on 16 vCPUs (AMD EPYC, Intel Xeon)."]}